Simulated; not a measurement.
{"formula": "HfCrSi", "space_group": "P4/nmm", "property": "relaxed structure and formation energy", "method": {"name": "r²SCAN", "program": "dft", "known_error": "On magnetic metals in our tests, it missed measured formation enthalpies by 0.08 eV per atom and volumes by 2% on average. Its competing phases and elements may have used any of our builds. Put on one zero, their energies agreed within 0.13 meV per atom in nine of ten, but about one magnetic run in fifty ended in another state."}, "notes": ["A learned potential took the relaxation's first steps, and DFT finished it. No distortion of lower symmetry was looked for, except any that an order of spins or orbitals brings, so the crystal may be unstable against one.", "The values with spin–orbit coupling rest on a further run, with no atom moved and the spins started along c. All the others leave it out.", "The hull is built from a list of measured and predicted phases of these elements, in the same method. Most of those were relaxed by a learned potential and then loosely by DFT, which in a few left the potential's cell as it was.", "In our tests the cohesive energies of 22 transition metals missed by 0.4 eV per atom on average, and a compound carries its elements' errors in proportion.", "The states at the Fermi level are averaged over about 0.1 eV.", "The formation energy is relative to hcp Hf, antiferromagnetic bcc Cr and diamond Si.", "r²SCAN puts the magnetic metals Cr, Fe and Co too low in energy beside many of their compounds, so one that has been made can seem unstable, most of all where that element is among its competing phases. In our tests, the formation energies of CoSb, Co₂P, Zr₂Co, HfCo₂, FeGe, FeSi and Cr₃Si lay about 0.1 to 0.2 eV per atom above measured ones, but those of Pt's alloys with Cr or Fe (CrPt₃, FePt, FePt₃ and Fe₃Pt) lay about as far below.", "r²SCAN can give a metal moments that are too large, or that the real one lacks, and can choose the wrong order.", "r²SCAN's large moments on Cr made several metals' volumes over 5% too large in our tests."], "values": {"formation_energy_eV_per_atom": -0.609, "energy_above_hull_meV_per_atom": 0, "cohesive_energy_eV_per_atom": 5.45, "band_gap_eV": 0.0, "states_at_fermi_level_per_eV_per_atom": 0.4, "unenhanced_sommerfeld_coefficient_mJ_per_K2_per_mol_of_atoms": 0.95, "density_g_per_cm3": 8.93, "volume_Å3_per_atom": 16.02, "magnetic_order": "antiferromagnetic", "kind_of_order_is_decided_in_this_method": true, "net_moment_μB_per_formula_unit": 0.0, "formation_energy_with_spin_orbit_eV_per_atom": -0.61, "band_gap_with_spin_orbit_eV": 0.0, "states_at_fermi_level_with_spin_orbit_per_eV_per_atom": 0.41, "dimensions_of_bonding": 3, "is_polar": false, "nearest_neighbours_Å": {"Cr–Si": 2.55, "Hf–Si": 2.72}, "neighbours": {"Hf": "5 Si (4 at 2.72 and 1 at 2.75 Å), 4 Cr at 3.10 Å and 8 Hf (4 at 3.31 and 4 at 3.71 Å)", "Cr": "4 Si at 2.55 Å, 4 Cr at 2.62 Å and 4 Hf at 3.10 Å [cuboctahedron]", "Si": "4 Cr at 2.55 Å and 5 Hf (4 at 2.72 and 1 at 2.75 Å)"}, "shortest_distances_of_other_pairs_Å": {"Si–Si": 3.71}, "lowest_mixture_of_other_formulas": [{"formula": "HfSi", "space_group": "Pnma", "share_of_atoms": 0.667, "formation_energy_eV_per_atom": -0.857, "structure_is_from": "the Materials Project"}, {"formula": "Cr", "share_of_atoms": 0.333}], "energy_above_that_mixture_meV_per_atom": -38}, "structure": {"origin_choice": 2, "cell": {"a": 3.709, "c": 6.989}, "sites": [["Hf", "2c", 0.25, 0.25, 0.3559], ["Cr", "2a", 0.75, 0.25, 0], ["Si", "2c", 0.25, 0.25, 0.7499]], "relaxed_in": "r²SCAN", "before_relaxation": {"source": "a calculated one from the Alexandria database", "space_group": "Pmmn", "origin_choice": 2, "cell": {"a": 3.382, "b": 3.889, "c": 6.963}, "sites": [["Hf", "2a", 0.25, 0.25, 0.1465], ["Cr", "2b", 0.25, 0.75, 0.5071], ["Si", "2a", 0.25, 0.25, 0.7415]]}}, "notes_on_the_results": {"notes": ["The crystal's relaxation began in space group Pmmn with 6 atoms in the primitive cell, and ended within 0.03 Å of the higher symmetry of space group P4/nmm.", "Another structure of this formula, one from the Materials Project in space group Pnma, lies 11 meV per atom above the crystal.", "The relaxed crystal is itself among the listed phases, one built by analogy with a form of HfVSi."]}, "run_times": {"relaxation_and_ground_state": ["The learned potential PET-OMat, first guess at the structure, which DFT may not use (6 atoms): 10 s on 4 vCPUs (AMD EPYC).", "r²SCAN single point, 30 runs: from 6 s (6 atoms, 384 k-points, light settings) to 45 s (12 atoms, 196 k-points, spin-polarised, light settings) on 4 vCPUs (Intel Xeon), summing to 8.8 min.", "r²SCAN single point, 14 runs (spin-polarised): from 11 s (12 atoms, 150 k-points, light settings) to 54 s (24 atoms, 96 k-points, light settings) on 16 vCPUs (Intel Xeon), summing to 4.7 min.", "r²SCAN relaxation (6 atoms, 432 k-points, 6 steps): 27 s on 4 vCPUs (Intel Xeon).", "r²SCAN relaxation, 11 runs (spin-polarised): from 9 s (6 atoms, 392 k-points, 4 steps) to 61 s (12 atoms, 216 k-points, 7 steps) on 16 vCPUs (Intel Xeon), summing to 5.5 min.", "r²SCAN single point with band energies (12 atoms, 484 k-points, bands at 141 k-points, spin-polarised): 22 s on 16 vCPUs (Intel Xeon).", "r²SCAN single point with density of states (12 atoms, 128 k-points, 1,024-point k-mesh for the density of states, spin-polarised): 24 s on 16 vCPUs (Intel Xeon).", "r²SCAN+SOC single point with density of states (12 atoms, 128 k-points, 1,024-point k-mesh for the density of states): 2.8 min on 16 vCPUs (Intel Xeon).", "Together these used 4.3 vCPU-hours."]}}